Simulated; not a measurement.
{"formula": "KNbO3", "space_group": "Pm-3m", "property": "relaxed structure and ground state", "method": {"name": "rev-vdW-DF2", "program": "VASP 6.6.1", "in_general": "The crystal is relaxed with density functional theory in VASP, a plane-wave PAW code, using rev-vdW-DF2, a nonlocal van der Waals functional, with spin. DFT starts from a learned potential's guess (PET-MAD or PET-OMat) where that lies near the starting structure, and from the starting structure too where the guess goes far. A few collinear magnetic orders are tried wherever a moment survives, and the relaxation keeps the starting symmetry unless such an order lowers it. All this is at 0 K, for perfectly ordered crystals, without zero-point energy, spin–orbit coupling or a Hubbard U. VASP gives the energies, forces and stresses, and our own optimiser moves the atoms and the cell, with the stress corrected for the finite cutoff."}, "values": {"volume_Å3_per_atom": 12.86, "density_g_per_cm3": 4.65, "formation_energy_eV_per_atom": -2.708, "band_gap_eV": 1.54, "least_direct_gap_eV": 2.2, "magnetic_order": "none"}, "structure": {"cell": {"a": 4.006}, "sites": [["K", "1a", 0, 0, 0], ["Nb", "1b", 0.5, 0.5, 0.5], ["O", "3c", 0, 0.5, 0.5]], "relaxed_in": "rev-vdW-DF2", "starting_structure": "a calculated one from the Materials Project", "before_relaxation": {"space_group": "Pm-3m", "cell": {"a": 4.09}, "sites": [["K", "1a", 0, 0, 0], ["Nb", "1b", 0.5, 0.5, 0.5], ["O", "3c", 0, 0.5, 0.5]]}}, "measured": ["Measured at an unlisted temperature, in space group Amm2: a = 3.971 Å, b = 5.697 Å and c = 5.720 Å (Katz and Megaw, Acta Crystallographica, 1967; COD 2310011). The relaxed volume is 0.6% smaller. The relaxed crystal is more symmetric than the measured one: its cell's shape differs by strains of up to 1.1%, and its atoms are displaced by up to 0.12 Å."], "notes_on_the_results": {"notes": ["Relaxed KNbO₃: space group Pm-3m, 5 atoms in the primitive cell, 12.86 Å³ per atom, 4.65 g/cm³", "Neighbours: K has 12 O at 2.83 Å [KO₁₂ cuboctahedron]. Nb has 6 O at 2.00 Å [NbO₆ octahedron]. O has 2 Nb at 2.00 Å (180° apart) and 4 K at 2.83 Å. The shortest K–Nb distance is 3.47 Å.", "Formation energy: −2.708 eV per atom, from bcc K (space group Im-3m), bcc Nb (space group Im-3m) and O₂ molecules.", "Magnetism: no moments survive from a start with parallel spins.", "Band gap (rev-vdW-DF2): 1.54 eV, indirect, from R to Γ. The least direct gap is 2.20 eV, at Γ."]}, "run_times": {"this_calculation": ["The learned potential PET-MAD, first guess at the structure, which DFT may not use (5 atoms): 11 s on 4 vCPUs (AMD EPYC).", "VASP, rev-vdW-DF2 single point, 2 runs (5 atoms): 23 s (5×5×5 k-mesh, spin-polarised, light settings) and 26 s (500 k-points) on 16 vCPUs.", "The learned potential PET-OMat, finite-difference Hessian to precondition DFT's relaxation (5 atoms): 10 s on 4 vCPUs (AMD EPYC).", "VASP, rev-vdW-DF2 relaxation (5 atoms, 5×5×5 k-mesh, 3 steps): 35 s on 16 vCPUs (Intel Xeon).", "VASP, rev-vdW-DF2 single point with band energies (5 atoms, 128 k-points, bands at 49 k-points): 24 s on 16 vCPUs (Intel Xeon).", "Together these used 30 vCPU-minutes."]}}